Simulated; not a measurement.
{"formula": "MoRuP", "space_group": "Pnma", "property": "surface energy and work function", "of": {"face": "(2 1 0)", "termination": "P, with Mo at 0.18 Å beneath it as cut"}, "method": {"name": "r²SCAN on a slab", "program": "dft", "known_error": "In our r²SCAN tests on four faces of Fe and Ni, work functions were 0.25 to 1.0 eV too low, and Fe's mean surface energy matched measurement; other magnets' are untested."}, "notes": ["Those differ slightly, which adds to the error of any difference between the runs, and can by itself fail a check.", "The slab was started in the crystal's magnetic order, and no other was tried at the face.", "The surface stress is rough: in our test on one face of a metal, it went from 0.8 to 1.9 N/m with the mesh and the thickness.", "The moments are sizes, for each element's outermost atoms, however deep those lie. Each is within a sphere whose radius is about 0.4 of its atom's shortest bond, so a change in that bond at the face changes the value by that alone.", "The slab is bare and stoichiometric. A learned potential (PET-OMat) chose its cut and starting positions, from which r²SCAN relaxed it. A reconstruction may have been missed, and no other thickness was tried.", "The remaining notes are on the crystal's structure and ground state.", "The measured crystal that matches it was made under high pressure, and may be only metastable at normal pressure.", "r²SCAN can give a metal moments that are too large, or that the real one lacks, and can choose the wrong order."], "caution": "The crystal's structure or ground state is in some doubt; see the notes after the results.", "values": {"surface_energy_J_per_m2": 2.1, "work_function_eV": 4.55, "tensile_surface_stress_averaged_over_directions_N_per_m": 2.0, "outer_atoms_move_out_from_slab_middle_A": {"P": -0.12}, "moment_within_spheres_of_topmost_atoms_μB": {"Mo": 0.82}, "their_moment_within_spheres_in_the_crystal_μB": {"Mo": 0.49}}, "structure": {"cell": {"a": 6.105, "b": 3.818, "c": 6.945}, "sites": [["Mo", "4c", 0.0264, 0.25, 0.1676], ["Ru", "4c", 0.1419, 0.25, 0.5673], ["P", "4c", 0.2605, 0.25, 0.8818]], "relaxed_in": "r²SCAN", "starting_structure": "a measured one from the Crystallography Open Database", "slab": {"atoms": 60, "thickness_A": 11.9, "surface_cell": {"a": 6.94, "b": 9.78, "gamma": 90.0}}}, "ground_state": {"method": "r²SCAN", "program": "dft", "energy_above_hull_meV_per_atom": 0, "magnetic_order": "antiferromagnetic"}, "notes_on_the_results": {"notes": ["The cut breaks 17.7 Mo–Ru (2.84 to 2.87 Å), 11.8 Mo–P (2.61 to 2.75 Å), 11.8 Ru–P (2.35 to 2.38 Å), 8.8 Mo–Mo (3.03 to 3.26 Å) and 2.9 Ru–Ru (2.74 Å) bonds per nm², for the two new faces together.", "The remaining notes are on the crystal's structure and ground state.", "Learned potentials relaxed some other structures of this formula and put them higher, and DFT didn't calculate them, so one may still be lower."]}, "run_times": {"this_property": ["The learned potential PET-OMat, first guess at the structure, which DFT may not use (12 atoms): 10 s on 4 vCPUs (Intel Xeon).", "The learned potential PET-OMat, screening and relaxations of candidate slabs, 3 runs (at most 96 atoms): from 46 s (1 face) to 3.9 min (13 faces) on 16 vCPUs (AMD EPYC), summing to 5.8 min.", "r²SCAN relaxation in a fixed cell, 3 runs (spin-polarised, cell with vacuum): from 3.5 min (24 atoms, 60 k-points, 7 steps) to 4.3 min (60 atoms, 24 k-points, 6 steps) on 16 vCPUs (AMD EPYC), summing to 11 min.", "r²SCAN single point (60 atoms, 48 k-points, spin-polarised, cell with vacuum): 78 min on 16 vCPUs (AMD EPYC).", "r²SCAN single point, 6 runs: from 20 s (12 atoms, 1,320 k-points) to 2.3 min (24 atoms, 135 k-points, spin-polarised, cell with vacuum) on 16 vCPUs (AMD EPYC), summing to 5.7 min.", "r²SCAN relaxation in a fixed cell (24 atoms, 60 k-points, spin-polarised, cell with vacuum, 7 steps): 7.5 min on 16 vCPUs (AMD EPYC).", "Together these used 29 vCPU-hours.", "These runs were for 3 cuts of its faces together."]}}